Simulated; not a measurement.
{"formula": "CsGaSe3", "space_group": "P2_1/c", "property": "point defect", "of": {"defect": "As on Se's site", "site": ["Se", "4e", 0.0508, 0.6757, 0.8632]}, "method": {"name": "HSE06 supercell at one k-point, with the atoms held where r²SCAN+rVV10 left them after a search in PBEsol, and corrected for its size", "program": "VASP 6.6.1, with our DFT code for the band gap and the permittivities, and pydefect 0.10.1 for the correction"}, "notes": ["Only the nearest neighbours are listed, so longer bonds may be left out.", "The remaining notes are on the crystal's structure and ground state.", "The gap in r²SCAN+rVV10 is typically 20 to 30% too narrow, by our tests."], "caution": "Some of these results are doubtful; see the notes after them.", "values": {"host_band_gap_eV": 2.73, "stable_charges": [1, 0, -1], "transition_levels": [{"charges": "+1/0", "above_valence_band_eV": 0.89, "below_conduction_band_eV": 1.84}, {"charges": "0/-1", "above_valence_band_eV": 0.95, "below_conduction_band_eV": 1.78}]}, "structure": {"cell": {"a": 7.633, "b": 12.934, "c": 6.677, "beta": 105.87}, "sites": [["Cs", "4e", 0.2432, 0.0803, 0.2081], ["Ga", "4e", 0.321, 0.7268, 0.3588], ["Se", "4e", 0.0508, 0.6757, 0.8632], ["Se", "4e", 0.2112, 0.5747, 0.153], ["Se", "4e", 0.5025, 0.6702, 0.6908]], "relaxed_in": "r²SCAN+rVV10", "starting_structure": "a measured one from the Crystallography Open Database"}, "ground_state": {"method": "r²SCAN+rVV10", "program": "our DFT code", "energy_above_hull_meV_per_atom": 5, "magnetic_order": "none"}, "notes_on_the_results": {"notes": ["Charges from +1 to −1 were calculated, in a supercell of 60 atoms whose images lie 11.4 Å apart. There, at one mean-value k-point, away from Γ, VASP relaxed eleven defect structures with PBEsol, and then, with r²SCAN+rVV10, the best at each charge that the defect held. A relaxation stops, often at its first step in the second functional, once it is predicted to gain under 4 meV more in the first or 8 meV in the second, and that gain is counted. One that runs out of steps may have up to 50 meV left. The size correction (after Kumagai and Oba) uses a static permittivity of 6.8 to 10.6 by axis. Of three sites it is on the one that is lowest at a charge of −1, by 0.69 and 1.17 eV in PBEsol. Its other charges were started only there, and on another site its levels may differ.", "VASP then ran HSE06 on three of the defect's structures and on the perfect cell, with the atoms held. Those are the states that were stable in r²SCAN or might become so, and the hybrid hasn't tested any other charge. The valence-band top is the perfect cell's highest level, moved by r²SCAN's step from its k-point to the true top, and the gap of 2.7 eV is HSE06's by our DFT code.", "As the Fermi level rises through the gap, the defect's charge goes from +1 to 0, then −1. (+1/0) lies 0.89 eV above the valence-band top and 1.84 eV below the conduction-band bottom. (0/−1) lies 0.95 eV above the valence-band top and 1.78 eV below the conduction-band bottom.", "Counting from the valence-band top, the study from r²SCAN+rVV10's energies, in the same gap, has (+1/0) at 0.74 eV; (0/−1) at 0.90 eV.", "At a charge of −1, it has 2 Se at 2.41 to 2.51 Å and 1 Ga at 2.46 Å, where Se had 1 Se at 2.38 Å and 1 Ga at 2.42 Å, and lies 0.5 Å off the site, and one Se atom has moved 0.8 Å towards the defect's site. At a charge of 0, with one unpaired electron and 69% of the atoms' spin on one As, it has 1 Se at 2.36 Å and 1 Ga at 2.44 Å, where Se had 1 Se at 2.38 Å and 1 Ga at 2.42 Å. At a charge of +1, it has 2 Se at 2.36 to 2.61 Å and 1 Ga at 2.42 Å, where Se had 1 Se at 2.38 Å and 1 Ga at 2.42 Å, and lies 0.8 Å off the site.", "The charge 0 is stable by only 0.03 eV, which is within this method's error, so it may not be stable at all. HSE06 often makes so wide a gap too narrow, by a few tenths of an eV or, in the widest, by over 2 eV, so levels may lie further from one edge or both than is given, and one just inside the true gap may be missed."], "on_the_method": {"known_error": "Only two deep acceptors' levels were checked, which were 0.06 and 0.13 eV deeper than measured."}}, "run_times": {"this_property": ["Our DFT code, r²SCAN single point (20 atoms, 20 k-points): 20 s on 4 vCPUs (AMD EPYC).", "Our DFT code, r²SCAN single point (20 atoms, 60 k-points): 9 s on 16 vCPUs (AMD EPYC).", "Our DFT code, r²SCAN single point with band energies, 4 runs (20 atoms): from 15 s (20 k-points, bands at 27 k-points) to 37 s (40 k-points, bands at 4 k-points) on 16 vCPUs, summing to 91 s.", "Our DFT code, HSE06 single point with band energies (20 atoms, 18 k-points, bands at 3 k-points): 3.3 min on 32 vCPUs (Intel Xeon).", "Our DFT code, r²SCAN DFPT Γ-point phonons, permittivity and Born charges with their ground state (20 atoms, 32 k-points, further k-points of its own for the field's response): 3.2 min on 16 vCPUs (Intel Xeon).", "pydefect, finite-size charge corrections, 12 runs: 2 to 3 s each on 4 vCPUs, summing to 28 s.", "Its runs, timed or not, include those on the perfect crystal, and the semilocal search for the defect's structures."]}}